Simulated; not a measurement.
{"formula": "Cu3NbS4", "space_group": "P-43m", "property": "point defect", "of": {"defect": "interstitial Nb"}, "method": {"name": "r²SCAN supercell at one k-point, searched from several starting structures in PBEsol, corrected for its size, and set against HSE06's band edges", "program": "VASP 6.6.1, with our DFT code for the band edges and the permittivity, and pydefect 0.10.1 for the correction", "known_error": "This sort of defect wasn't checked systematically, but donors' levels deeper than 0.1 eV were 0.4 eV from measured ones on average, and anion vacancies' 0.6 eV; formation energies were 0.5 eV off for Schottky and Frenkel pairs, nearly all in halides, and a like calculation of neutral oxygen vacancies was 0.8 eV off."}, "notes": ["The remaining notes are on the crystal's structure and ground state.", "r²SCAN puts Cu's and Ag's filled d levels too high, so such a compound's gap is typically 0.6 to 1.1 eV too narrow, and can close."], "caution": "Some of these results are doubtful; see the notes after them.", "values": {"host_band_gap_eV": 2.63, "stable_charges": [3, 2, 1, 0, -1], "transition_levels": [{"charges": "+3/+2", "above_valence_band_eV": 0.06, "below_conduction_band_eV": 2.57}, {"charges": "+2/+1", "above_valence_band_eV": 0.89, "below_conduction_band_eV": 1.74}, {"charges": "+1/0", "above_valence_band_eV": 1.84, "below_conduction_band_eV": 0.79}, {"charges": "0/-1", "above_valence_band_eV": 2.39, "below_conduction_band_eV": 0.24}], "formation_energy_with_fermi_level_at_valence_band_top_eV": {"+4": 2.93, "+3": 2.26, "+2": 2.32, "+1": 3.21, "0": 5.04, "-1": 7.43, "-2": 10.36}, "formation_energy_with_fermi_level_in_mid_gap_eV": 4.52, "growth_for_these_energies": {"favours_the_defect": "most", "chemical_potentials_from_elements_at_0_K_eV": {"Nb": -2.32}, "in_equilibrium_with": ["elemental Cu", "solid Cu₂Nb₃S₆ from our own calculations"]}, "opposite_growth": {"chemical_potentials_from_elements_at_0_K_eV": {"Nb": -3.96}, "in_equilibrium_with": ["elemental S", "solid CuS from our own calculations"], "adds_to_formation_energy_eV": 1.64}, "unpaired_electrons": {"+3": 0, "+2": 1, "+1": 2, "0": 1, "-1": 2}, "capture_of_a_carrier": {"charge_before": 2, "captures": "electron", "zero_phonon_line_eV": 1.74, "relaxation_energy_eV": 0.13, "mean_phonon_energy_meV": 22, "huang_rhys_factor": null, "classical_barrier_to_nonradiative_capture_eV": 5.09, "emission_peak_if_radiative_eV": 1.62, "emission_width_at_300_K_eV": 0.2}}, "structure": {"cell": {"a": 5.485}, "sites": [["Cu", "3c", 0, 0.5, 0.5], ["Nb", "1b", 0.5, 0.5, 0.5], ["S", "4e", 0.2568, 0.2568, 0.2568]], "relaxed_in": "r²SCAN", "starting_structure": "a measured one from the Crystallography Open Database"}, "ground_state": {"method": "r²SCAN", "program": "our DFT code", "energy_above_hull_meV_per_atom": 0, "magnetic_order": "none"}, "notes_on_the_results": {"notes": ["Charges from +5 to −3 were calculated, in a supercell of 48 atoms whose images lie 9.5 Å apart. There, at one mean-value k-point, away from Γ, VASP relaxed 34 defect structures with PBEsol, and then, with r²SCAN, the best at each charge that the defect held. A relaxation stops, often at its first step in the second functional, once it is predicted to gain under 4 meV more in the first or 8 meV in the second, and that gain is counted. One that runs out of steps may have up to 50 meV left. The size correction (after Kumagai and Oba) uses a static permittivity of 6.4.", "Aligned by the mean electrostatic potential, HSE06's valence-band top lies 0.63 eV below r²SCAN's, and its conduction-band bottom 0.17 eV above r²SCAN's, whose gap is 1.83 eV with the supercell's settings. Unless it is said below, a deep level stays put while those edges move, so its depth changes by that edge's shift.", "At a charge of +3, it has 5 S at 2.48 to 2.63 Å, 3 Cu at 2.76 Å and 1 Nb at 2.77 Å. At a charge of +2, with one unpaired electron and 76% of the atoms' spin on one Nb, it has 5 S at 2.47 to 2.65 Å, 3 Cu at 2.76 to 2.86 Å and 1 Nb at 2.86 Å. At a charge of +1, with two unpaired electrons and 69% of the atoms' spin on one Nb, it has 6 S at 2.60 to 2.85 Å, 3 Cu at 2.75 to 2.86 Å and 1 Nb at 2.75 Å. At a charge of 0, with one unpaired electron and 69% of the atoms' spin on one Nb, it has 5 S at 2.47 to 2.65 Å, 3 Cu at 2.66 to 2.91 Å and 1 Nb at 2.89 Å. At a charge of −1, with two unpaired electrons and 58% of the atoms' spin on one Nb, it has 5 S at 2.45 to 2.67 Å, 3 Cu at 2.66 to 2.94 Å and 1 Nb at 2.98 Å.", "From its element at 0 K, whatever else that would form, it costs 2.32 eV less.", "At a charge of +2 the defect can capture an electron from the conduction-band bottom, which frees 1.74 eV. The atoms then move, by 7.9 amu^½ Å in mass-weighted distance, and give 0.13 eV to phonons, so the emission peaks at 1.62 eV. By the forces that set off that motion, the phonons' mean energy is 22 meV, and so the Huang–Rhys factor is 5.8. That makes the band 0.13 eV wide at half its height in the cold, and 0.20 eV at 300 K. The two states' parabolas cross 5.1 eV up, which is the classical barrier to capture without light. Any error in HSE06's gap passes into these energies. Stiff modes rule the phonons' mean energy, and far softer ones the atoms' motion, so that Huang–Rhys factor can't be trusted. In our tests in GaN, this method's emission peaks were 0.15 to 0.9 eV too low.", "Where Nb has a partly filled d or f shell, its levels are less sure, since r²SCAN misplaces such a shell. That near the valence-band top, and at so high a charge, (+3/+2) may not lie in the gap at all, given the error of the correction for the cell's size.", "With the Fermi level at the valence-band top, the formation energy is 4.18 eV at a charge of +5 and 13.72 eV at −3. By these runs those charges are never stable, and in a larger cell the defect may not keep them.", "At a charge of +4, where it isn't stable, the last carriers may be the band's own, which only so small a cell holds near the defect. The size correction reaches 4.3 eV, so the energy at a charge of +4 and +3 is less sure. The level (+3/+2) lies inside r²SCAN's own valence band, and would leave the gap if it moved with that edge to HSE06's. Each charge's spin was chosen in PBEsol, at a k-point that splits degenerate levels, so a higher one may be the true one. Only its likeliest places were calculated, so a lower one may have been missed. Only the nearest neighbours are listed, so longer bonds may be left out. HSE06 often makes so wide a gap too narrow, by a few tenths of an eV or, in the widest, by over 2 eV, so levels may lie further from one edge or both than is given, and one just inside the true gap may be missed. The edges' error also passes into the formation energies of charged states, and of those with a shallow or localised carrier."]}, "run_times": {"this_property": ["Our DFT code, r²SCAN single point (8 atoms, 54 k-points): 7 s on 4 vCPUs (AMD EPYC).", "Our DFT code, HSE06 single point with band energies (8 atoms, 54 k-points, bands at 5 k-points): 41 s on 16 vCPUs (AMD EPYC).", "Our DFT code, r²SCAN single point with band energies (8 atoms, 108 k-points, bands at 4 k-points): 8 s on 4 vCPUs (AMD EPYC).", "Our DFT code, r²SCAN DFPT Γ-point phonons, permittivity and Born charges with their ground state (8 atoms, 5×5×5 k-mesh, further k-points of its own for the field's response): 19 s on 16 vCPUs (AMD EPYC).", "pydefect, finite-size charge corrections, 40 runs: 2 to 5 s each on 4 vCPUs, summing to 1.8 min.", "Its runs, timed or not, include those on the perfect crystal, and any on an element, but not those behind its hull of competing phases."]}}